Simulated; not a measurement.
{"formula": "AgBi(SO4)2", "space_group": "R-3", "property": "electronic permittivity and Born charges", "method": {"name": "HSE06 perturbation theory, with the ions held, on the structure from r²SCAN", "program": "dft", "known_error": "In our tests of HSE06 on 19 crystals without moments, the electronic permittivity was typically 2% from the measured one, and at worst 35% too low."}, "notes": ["The indices and the reflectance, at normal incidence, hold well below the gap and above the vibrations, and the polarisability is by Clausius and Mossotti's relation. A single permittivity is a mean over directions, and the single index and the reflectance follow from the mean electronic permittivity. The principal indices are listed lowest first, and the birefringence is their spread.", "Tensors have x along a and y in the plane of a and b, and a Born tensor is that of the atom at its site's listed position, with a row for each direction of the field. An element's sites are numbered in the structure's order.", "The values leave out spin–orbit coupling.", "The remaining notes are on the crystal's structure and ground state.", "r²SCAN puts Cu's and Ag's filled d levels too high, so such a compound's gap is typically 0.8 to 1.5 eV too narrow, and can close.", "With spin–orbit coupling a gap in r²SCAN is usually too narrow, so it needn't be nearer the real one than the gap without."], "caution": "Some of these results are doubtful; see the notes after them.", "structure": {"cell": {"a": 5.037, "c": 21.271}, "sites": [["Ag", "3a", 0, 0, 0], ["Bi", "3b", 0, 0, 0.5], ["S", "6c", 0, 0, 0.2568], ["O", "6c", 0, 0, 0.3247], ["O", "18f", 0.0277, 0.2907, 0.7684]], "relaxed_in": "r²SCAN", "starting_structure": "a calculated one from the Alexandria database"}, "values": {"electronic_permittivity": 3.31, "refractive_index": 1.82, "principal_refractive_indices": [1.807, 1.827, 1.827], "birefringence": 0.021, "reflectance_below_the_gap": 0.085, "electronic_polarisability_Å3_per_formula_unit": 16.2, "electronic_permittivity_tensor": [[3.34, 0, 0], [0, 3.34, 0], [0, 0, 3.26]], "born_charges_e": [{"site": "Ag", "mean": 1.53, "tensor": [[1.51, 0, 0], [0, 1.51, 0], [0, 0, 1.56]]}, {"site": "Bi", "mean": 4.76, "tensor": [[4.89, 0.53, 0], [-0.53, 4.89, 0], [0, 0, 4.5]]}, {"site": "S", "mean": 4.09, "tensor": [[4.19, -1.09, 0], [1.09, 4.19, 0], [0, 0, 3.9]]}, {"site": "O1", "mean": -1.5, "tensor": [[-1.15, 0.19, 0], [-0.19, -1.15, 0], [0, 0, -2.2]]}, {"site": "O2", "mean": -1.91, "tensor": [[-2.17, 1.05, 1.0], [0.63, -1.98, -0.58], [0.81, -0.46, -1.58]]}]}, "ground_state": {"method": "r²SCAN", "program": "dft", "energy_above_hull_meV_per_atom": 32, "magnetic_order": "none"}, "notes_on_the_results": {"notes": ["The structure's stability wasn't tested in HSE06. In r²SCAN a vibration at Γ is imaginary, at 57i cm⁻¹."]}, "run_times": {"this_property": ["HSE06 single point (12 atoms, 25 k-points): 6 s on 16 vCPUs (AMD EPYC).", "HSE06 DFPT permittivity and Born charges with their ground state (12 atoms, 25 k-points, further k-points of its own for the field's response): 25 s on 16 vCPUs (AMD EPYC).", "Together these used 8.3 vCPU-minutes."]}}